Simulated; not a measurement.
{"material": "monolayer antimonene on IrTe₂", "family": "contacts to monolayer semiconductors", "design": {"channel": "antimonene", "contact": "IrTe2", "face": null}, "system": "monolayer antimonene on IrTe₂", "channel": "antimonene", "contact": "IrTe₂", "contact_structure": "1T", "contact_face": "(0001)", "method": "One unstrained sheet on a slab of the contact, relaxed in r²SCAN+rVV10 by our DFT code, with 0.1 eV of Gaussian smearing, from a structure that the learned potential PET-MAD had chosen and relaxed. The Fermi level and the electrostatic potential are from r²SCAN+rVV10 single points in our DFT code. The work of separation is from r²SCAN+rVV10 single points on the whole and its two parts, in our DFT code. The free sheet's HSE06 band edges, from our DFT code, with corrections for spin–orbit coupling and the k-mesh from r²SCAN+rVV10 in VASP 6.6.1 (our patched build), are placed by the electrostatic potential at the sheet's innermost atoms. The values are the cells' weighted mean.", "check_against_measurements": {"summary": "Against published spectra of 18 monolayers on clean conductors (such as those of Bruix et al.), hole barriers were 0.20 eV off (root mean square, and 0.64 at worst), and the change from one channel to another 0.13 eV off, while three monolayer transistors' electron barriers (Xing et al. and Liu et al.) were 0.16 to 0.63 eV under the calculated ones. The change from one contact to another is much less sure: in those spectra it was 0.23 eV off, no better than predicting no change (0.20), and in devices, mostly of thicker flakes that were calculated as one sheet, it was 0.34 eV off against 0.42, a gain that rests on one laboratory's series, with only 5 of 14 large calculated changes measured at half their size or more. One more measured contact gave no result, as its relaxation didn't settle. A later comparison, with one spectrum each of MoSSe, WSSe, PtTe₂, phosphorene, arsenene and PbI₂ (such as that of Sakano et al.), was worse: their hole barriers were 0.38 eV off (0.73 for phosphorene), and a change of channel 0.41 eV, against 0.73 for predicting none. Beyond those, only the dichalcogenides of Mo and W, PtSe₂, InSe and GaSe were compared. The other properties, the metallic compounds and most of the other contacts weren't.", "properties": {"electron barrier": {"bar": "missed, with an error of 0.23 eV in a change of contact in spectra, against 0.20 for predicting no change, though it met the bar in devices and, over all the spectra, for a change of channel", "least_change_taken_as_resolved": "0.45 eV"}, "hole barrier": {"bar": "missed, with an error of 0.23 eV in a change of contact in spectra, against 0.20 for predicting no change, though it met the bar in devices and, over all the spectra, for a change of channel", "least_change_taken_as_resolved": "0.45 eV"}}, "failed": {"a barrier's change between two contacts, against spectra": "an error in a change of 0.23 eV, against a bar of 0.40 and 0.20 for predicting no change, though it beat that against devices"}}, "limits": "This is an ideal, clean and static contact to an undoped sheet, unlike a metal that is evaporated straight onto one. The free sheet's edges are moved rigidly, which leaves out the contact's screening of the gap and the mixing of their states. Barriers read from transistors can be far lower. Only pure Fe, Co and Ni have spin, and no charge density wave is looked for, though a contact's free top layer can relax into one. The sheet can shift one thin slab's work function by up to about 0.3 eV.", "definitions": "The electron barrier is the sheet's conduction edge less the Fermi level, and the hole barrier the Fermi level less its valence edge. The spacing is between the two facing planes of atoms. The work of separation parts the two without letting either relax.", "free_sheet": {"structure": "buckled honeycomb", "lattice_A": [4.071, 4.071], "ionisation_energy_eV": 4.9, "electron_affinity_eV": 3.431}, "values": {"electron_barrier_eV": 0.93, "hole_barrier_eV": 0.539, "work_function_of_slab_underside_eV": 5.107, "vacuum_level_change_on_adding_sheet_eV": -0.735, "rigid_work_of_separation_J_per_m2": 0.416, "spacing_between_outer_planes_A": 3.052}, "cells": [{"contact_thickness": "2 layers", "contact_strains": [-0.008, -0.008], "area_A2": 172.2, "weight": 0.803, "values": {"electron_barrier_eV": 0.899, "hole_barrier_eV": 0.57, "work_function_of_slab_underside_eV": 5.139, "vacuum_level_change_on_adding_sheet_eV": -0.806, "rigid_work_of_separation_J_per_m2": 0.396, "spacing_between_outer_planes_A": 3.091}, "largest_force_eV_per_A": 0.018, "structure_from_learned_potential": {"cell_A": [[0.0, 14.101, 0.0], [-12.212, -7.051, 0.0], [0.0, 0.0, 27.084]], "symbols": ["Sb", "Sb", "Sb", "Sb", "Sb", "Sb", "Sb", "Sb", "Sb", "Sb", "Sb", "Sb", "Sb", "Sb", "Sb", "Sb", "Sb", "Sb", "Sb", "Sb", "Sb", "Sb", "Sb", "Sb", "Te", "Te", "Te", "Te", "Te", "Te", "Te", "Te", "Te", "Te", "Te", "Te", "Te", "Ir", "Ir", "Ir", "Ir", "Ir", "Ir", "Ir", "Ir", "Ir", "Ir", "Ir", "Ir", "Ir", "Te", "Te", "Te", "Te", "Te", "Te", "Te", "Te", "Te", "Te", "Te", "Te", "Te", "Te", "Te", "Te", "Te", "Te", "Te", "Te", "Te", "Te", "Te", "Te", "Te", "Te", "Ir", "Ir", "Ir", "Ir", "Ir", "Ir", "Ir", "Ir", "Ir", "Ir", "Ir", "Ir", "Ir", "Te", "Te", "Te", "Te", "Te", "Te", "Te", "Te", "Te", "Te", "Te", "Te", "Te"], "positions_A": [[-10.532, 8.315, 18.315], [-8.588, 9.521, 20.046], [-6.538, 8.306, 18.431], [-4.52, 9.547, 20.057], [-8.518, 11.848, 18.356], [-6.503, 12.962, 20.073], [-10.526, 15.339, 18.349], [-8.498, 16.452, 20.053], [-4.496, 11.853, 18.346], [-2.408, 12.989, 19.976], [-6.462, 15.299, 18.393], [-4.398, 16.422, 20.064], [-8.514, 18.796, 18.364], [-6.545, 20.021, 20.058], [-0.389, 11.829, 18.278], [1.641, 12.987, 19.954], [-2.355, 15.365, 18.355], [-0.306, 16.551, 20.016], [-4.407, 18.857, 18.52], [-2.333, 20.111, 20.084], [-0.307, 18.935, 18.408], [1.732, 20.101, 20.077], [-2.447, 22.457, 18.432], [-0.334, 23.631, 19.996], [-0.015, 0.004, 15.323], [-0.972, 3.743, 15.266], [-3.801, 1.066, 15.273], [-6.555, -1.61, 15.333], [-9.38, -4.319, 15.32], [-1.818, 7.565, 15.228], [-4.712, 4.902, 15.184], [-7.546, 2.227, 15.297], [-10.325, -0.563, 15.324], [-2.759, 11.372, 15.305], [-5.566, 8.706, 15.237], [-8.452, 6.052, 15.257], [-11.238, 3.279, 15.317], [-1.603, 1.579, 13.876], [-2.486, 5.402, 13.861], [-5.358, 2.701, 13.879], [-8.134, 0.015, 13.942], [-10.968, -2.721, 13.919], [-3.367, 9.22, 13.865], [-6.261, 6.563, 13.851], [-9.076, 3.862, 13.884], [-11.82, 1.096, 13.898], [-4.373, -1.133, 13.904], [-7.187, -3.767, 13.919], [-10.056, 7.655, 13.886], [-0.586, 11.935, 13.88], [-2.194, -0.594, 12.466], [-3.152, 3.221, 12.477], [-5.942, 0.502, 12.505], [-8.772, -2.15, 12.524], [-11.64, -4.861, 12.47], [-4.037, 7.06, 12.468], [-6.889, 4.373, 12.47], [-9.645, 1.668, 12.49], [-0.276, 5.981, 12.494], [-4.988, 10.816, 12.48], [-7.86, 8.191, 12.486], [-10.638, 5.484, 12.46], [-1.168, 9.767, 12.467], [0.0, 0.0, 9.815], [-0.939, 3.796, 9.815], [-3.758, 1.085, 9.815], [-6.576, -1.627, 9.815], [-9.394, -4.339, 9.815], [-1.879, 7.593, 9.815], [-4.697, 4.881, 9.815], [-7.515, 2.169, 9.815], [-10.333, -0.542, 9.815], [-2.818, 11.389, 9.815], [-5.636, 8.678, 9.815], [-8.454, 5.966, 9.815], [-11.272, 3.254, 9.815], [-1.566, 1.627, 8.441], [-2.505, 5.424, 8.441], [-5.323, 2.712, 8.441], [-8.141, 0.0, 8.441], [-10.959, -2.712, 8.441], [-3.444, 9.22, 8.441], [-6.262, 6.508, 8.441], [-9.081, 3.796, 8.441], [-11.899, 1.085, 8.441], [-4.384, -1.085, 8.441], [-7.202, -3.796, 8.441], [-10.02, 7.593, 8.441], [-0.626, 11.932, 8.441], [-2.192, -0.542, 7.0], [-3.131, 3.254, 7.0], [-5.949, 0.542, 7.0], [-8.768, -2.169, 7.0], [-11.586, -4.881, 7.0], [-4.071, 7.05, 7.0], [-6.889, 4.339, 7.0], [-9.707, 1.627, 7.0], [-0.313, 5.966, 7.0], [-5.01, 10.847, 7.0], [-7.828, 8.135, 7.0], [-10.646, 5.424, 7.0], [-1.252, 9.762, 7.0]]}, "structure_after_dft": {"cell_A": [[0.0, 14.101, 0.0], [-12.212, -7.051, 0.0], [0.0, 0.0, 27.084]], "symbols": ["Sb", "Sb", "Sb", "Sb", "Sb", "Sb", "Sb", "Sb", "Sb", "Sb", "Sb", "Sb", "Sb", "Sb", "Sb", "Sb", "Sb", "Sb", "Sb", "Sb", "Sb", "Sb", "Sb", "Sb", "Te", "Te", "Te", "Te", "Te", "Te", "Te", "Te", "Te", "Te", "Te", "Te", "Te", "Ir", "Ir", "Ir", "Ir", "Ir", "Ir", "Ir", "Ir", "Ir", "Ir", "Ir", "Ir", "Ir", "Te", "Te", "Te", "Te", "Te", "Te", "Te", "Te", "Te", "Te", "Te", "Te", "Te", "Te", "Te", "Te", "Te", "Te", "Te", "Te", "Te", "Te", "Te", "Te", "Te", "Te", "Ir", "Ir", "Ir", "Ir", "Ir", "Ir", "Ir", "Ir", "Ir", "Ir", "Ir", "Ir", "Ir", "Te", "Te", "Te", "Te", "Te", "Te", "Te", "Te", "Te", "Te", "Te", "Te", "Te"], "positions_A": [[-10.538, 8.317, 18.268], [-8.624, 9.502, 20.026], [-6.558, 8.28, 18.478], [-4.544, 9.545, 20.057], [-8.534, 11.839, 18.376], [-6.494, 12.949, 20.043], [-10.513, 15.347, 18.323], [-8.489, 16.44, 20.018], [-4.522, 11.809, 18.317], [-2.398, 12.999, 19.831], [-6.442, 15.282, 18.395], [-4.384, 16.416, 20.027], [-8.46, 18.765, 18.341], [-6.559, 20.002, 20.069], [-0.403, 11.824, 18.14], [1.63, 12.95, 19.812], [-2.349, 15.415, 18.301], [-0.3, 16.559, 19.954], [-4.407, 18.874, 18.571], [-2.338, 20.119, 20.103], [-0.325, 18.977, 18.427], [1.725, 20.126, 20.054], [-2.513, 22.426, 18.439], [-0.364, 23.65, 19.871], [-0.025, -0.005, 15.285], [-0.98, 3.709, 15.27], [-3.823, 1.059, 15.263], [-6.564, -1.602, 15.325], [-9.367, -4.324, 15.307], [-1.812, 7.543, 15.231], [-4.726, 4.892, 15.193], [-7.575, 2.228, 15.294], [-10.335, -0.589, 15.32], [-2.754, 11.373, 15.283], [-5.552, 8.716, 15.251], [-8.47, 6.064, 15.254], [-11.247, 3.267, 15.282], [-1.632, 1.565, 13.888], [-2.495, 5.381, 13.916], [-5.378, 2.7, 13.921], [-8.151, 0.018, 13.975], [-10.985, -2.75, 13.953], [-3.354, 9.207, 13.902], [-6.267, 6.571, 13.912], [-9.084, 3.882, 13.904], [-11.825, 1.077, 13.924], [-4.375, -1.137, 13.926], [-7.173, -3.77, 13.955], [-10.066, 7.66, 13.898], [-0.588, 11.927, 13.871], [-2.205, -0.601, 12.48], [-3.169, 3.22, 12.505], [-5.956, 0.499, 12.539], [-8.78, -2.16, 12.571], [-11.66, -4.872, 12.493], [-4.045, 7.049, 12.511], [-6.89, 4.38, 12.506], [-9.656, 1.674, 12.524], [-0.289, 5.962, 12.529], [-4.98, 10.807, 12.516], [-7.858, 8.189, 12.517], [-10.641, 5.485, 12.476], [-1.173, 9.75, 12.488], [0.0, 0.0, 9.816], [-0.939, 3.796, 9.816], [-3.758, 1.085, 9.816], [-6.576, -1.627, 9.816], [-9.394, -4.339, 9.816], [-1.879, 7.593, 9.816], [-4.697, 4.881, 9.816], [-7.515, 2.169, 9.816], [-10.333, -0.542, 9.816], [-2.818, 11.389, 9.816], [-5.636, 8.678, 9.816], [-8.454, 5.966, 9.816], [-11.272, 3.254, 9.816], [-1.566, 1.627, 8.448], [-2.505, 5.424, 8.448], [-5.323, 2.712, 8.448], [-8.141, 0.0, 8.448], [-10.959, -2.712, 8.448], [-3.444, 9.22, 8.448], [-6.262, 6.508, 8.448], [-9.081, 3.796, 8.448], [-11.899, 1.085, 8.448], [-4.384, -1.085, 8.448], [-7.202, -3.796, 8.448], [-10.02, 7.593, 8.448], [-0.626, 11.932, 8.448], [-2.192, -0.542, 7.019], [-3.131, 3.254, 7.019], [-5.949, 0.542, 7.019], [-8.768, -2.169, 7.019], [-11.586, -4.881, 7.019], [-4.071, 7.05, 7.019], [-6.889, 4.339, 7.019], [-9.707, 1.627, 7.019], [-0.313, 5.966, 7.019], [-5.01, 10.847, 7.019], [-7.828, 8.135, 7.019], [-10.646, 5.424, 7.019], [-1.252, 9.762, 7.019]]}}, {"contact_thickness": "2 layers", "contact_strains": [0.0326, 0.0326], "area_A2": 14.35, "weight": 0.197, "values": {"electron_barrier_eV": 1.057, "hole_barrier_eV": 0.413, "work_function_of_slab_underside_eV": 4.975, "vacuum_level_change_on_adding_sheet_eV": -0.445, "rigid_work_of_separation_J_per_m2": 0.5, "spacing_between_outer_planes_A": 2.891}, "largest_force_eV_per_A": 0.013, "structure_from_learned_potential": {"cell_A": [[4.071, 0.0, 0.0], [-2.035, 3.525, 0.0], [0.0, 0.0, 26.282]], "symbols": ["Sb", "Sb", "Te", "Ir", "Te", "Te", "Ir", "Te"], "positions_A": [[2.037, -1.115, 17.62], [4.074, 0.059, 19.282], [0.0, 0.0, 14.775], [2.035, 1.175, 13.51], [0.0, 2.35, 12.21], [0.0, 0.0, 9.545], [2.035, 1.175, 8.298], [0.0, 2.35, 7.0]]}, "structure_after_dft": {"cell_A": [[4.071, 0.0, 0.0], [-2.035, 3.525, 0.0], [0.0, 0.0, 26.282]], "symbols": ["Sb", "Sb", "Te", "Ir", "Te", "Te", "Ir", "Te"], "positions_A": [[2.031, -1.141, 17.674], [4.066, 0.034, 19.304], [0.001, 0.009, 14.783], [2.036, 1.184, 13.53], [0.0, 2.359, 12.209], [0.0, 0.0, 9.539], [2.035, 1.175, 8.246], [0.0, 2.35, 6.966]]}}], "notes_on_the_results": {"notes": ["in the first cell, the contact's top layer has distorted, by up to 0.10 Å, as in a charge density wave that fits this cell or by the sheet's pull, while the slab's bottom was held flat, so the barriers and the step in the vacuum level include any change that this makes in the contact", "in the second cell, the learned potential slid the contact's top layer out of its crystal's stacking, so a second start was made with that slide forbidden; once DFT had relaxed both freely, the second was 5.2 meV/Å² lower in energy, so the second is given"]}, "run_times": ["starting structure from the learned potential PET-MAD, 3 runs (8 to 102 atoms): 22 to 75 s each on 16 vCPUs (AMD EPYC, Intel Xeon).", "r²SCAN+rVV10 relaxation in our DFT code (102 atoms): 1,376 s on 60 vCPUs (Intel Xeon).", "r²SCAN+rVV10 single point in our DFT code (102 atoms): 292 s on 60 vCPUs (Intel Xeon).", "r²SCAN+rVV10 single points on the whole and its two parts in our DFT code (102 atoms): 543 s on 60 vCPUs (Intel Xeon).", "r²SCAN+rVV10 relaxation in our DFT code, 2 runs (8 atoms): 29 to 49 s each on 16 vCPUs (AMD EPYC, Intel Xeon).", "r²SCAN+rVV10 single point in our DFT code (8 atoms): 66 s on 16 vCPUs (Intel Xeon).", "r²SCAN+rVV10 single points on the whole and its two parts in our DFT code (8 atoms): 38 s on 16 vCPUs (Intel Xeon)."]}